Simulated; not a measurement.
{"formula": "BaPd2As", "space_group": "I4_1/amd", "property": "plasma frequency and Fermi velocity", "method": {"name": "r²SCAN+rVV10", "program": "The DFT code and BoltzTraP2 26.3.1", "known_error": "In our tests on 28 metals, its plasma frequencies missed the measured ones by 13% in the median and were mostly too high, most of all in the magnets Fe and FeSn, at 1.7 and 2.6 times the measured."}, "notes": ["BoltzTraP2 interpolated the bands from 100 irreducible k-points. The sums over the Fermi surface are at 300 K, without spin–orbit coupling. The plasma frequency is Drude's, unscreened. All electrons are taken to have one mean free path λ, which isn't calculated. Correlations that make electrons heavier are left out."], "values": {"plasma_frequency_eV": 2.77, "rms_fermi_velocity_1e5_m_per_s": 5.35, "resistivity_times_mean_free_path_1e-16_ohm_m2": 36.6, "lowest_plasma_frequency_eV": 2.02, "highest_plasma_frequency_eV": 3.08, "resistivity_times_mean_free_path_along_best_axis_1e-16_ohm_m2": 31.3, "resistivity_times_mean_free_path_along_worst_axis_1e-16_ohm_m2": 55.7}, "structure": {"origin_choice": 2, "cell": {"a": 5.139, "c": 16.337}, "sites": [["Ba", "4a", 0, 0.75, 0.125], ["Pd", "8d", 0, 0, 0.5], ["As", "4b", 0, 0.25, 0.375]], "relaxed_in": "r²SCAN+rVV10", "starting_structure": "a calculated one from the Alexandria database"}, "ground_state": {"method": "r²SCAN+rVV10", "program": "dft", "energy_above_hull_meV_per_atom": 134, "magnetic_order": "none"}, "notes_on_the_results": {"notes": ["The plasma frequency is 3.08 eV in the ab plane and 2.02 along c, with a root mean square of 2.77. On their own k-mesh, these sums have 0.28 states per eV and atom at the Fermi level.", "The resistivity times λ is 31.3 × 10⁻¹⁶ Ω m² in the ab plane and 55.7 along c, with a harmonic mean of 36.6."]}, "run_times": {"this_property": ["r²SCAN+rVV10 single point with band energies (8 atoms, 243 k-points, bands at 46 k-points): 8 s on 4 vCPUs (AMD EPYC).", "r²SCAN+rVV10 single point with band energies, 2 runs (8 atoms, 243 k-points): 8 s (bands at 320 k-points) and 9 s (bands at 100 k-points) on 16 vCPUs (AMD EPYC).", "BoltzTraP2, band interpolation and Boltzmann transport, 2 runs (8 atoms, 4 bands): 5 s (46 irreducible k-points) and 5 s (100 irreducible k-points) on 4 vCPUs (AMD EPYC).", "Together these used 5.7 vCPU-minutes."]}}